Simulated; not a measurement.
{"material": "Rh on InAlAs₂(110)", "family": "semiconductors under one contact", "design": {"semiconductor": "InAlAs2", "face": "(110)", "contact": "Rh"}, "name": "Rh on InAlAs₂(110)", "semiconductor": "InAlAs2", "semiconductor_face": "(110)", "contact": "Rh", "contact_structure": "fcc", "contact_space_group": "Fm-3m", "spin": "none, so any magnetic order is left out", "terminating_element": null, "segregated_element": null, "method": "Periodic cells of alternating semiconductor and contact, each with two interfaces and its own orientation of the contact, which takes the strain. The learned potential PET-MAD chose each cell's endings and arrangement. Our DFT code then relaxed all but the semiconductor's middle in r²SCAN (PAW, 480 eV). A barrier joins r²SCAN's Fermi level to the bulk's HSE06 band edges through the electrostatic potential in that middle, with spin–orbit coupling in the valence edge. It and the interface energy are means of the cell's two interfaces. The interface energy is against the bulk semiconductor and the strained contact, whose strain energy is the learned potential's, at the chemical potentials given, which are in the middle of any range that is left free, and against the pure element for any added atoms. That with no reservoir has each cell at the potentials that favour it least, of those that the two crystals allow with the difference between the two mixed elements held as given. A relaxation has settled once its forces are under 0.12 eV/Å and the next step promises under 0.03 eV, or once they are under 0.35 eV/Å and two steps have gained under 0.03 eV.", "check_against_measurements": {"summary": "The calculated electron barriers were compared with 84 published values, for cleanly laid metals and a few silicides on 16 semiconductors, and their difference between two semiconductors under one contact was 0.42 eV off (root mean square), or 0.38 eV without two partly finished cases. Diamond, SiC, GaN and ZnO were then set aside, as their barriers had been 0.6 to 1.2 eV off in separate checks of changing the contact, and on the other eleven it was 0.30 eV off, against 0.58 eV for predicting none, with barriers that were 0.16 eV too low on average, and nearly 0.4 eV on ZnS, ZnTe and CdTe. The difference between two contacts on one III–V crystal was worse than predicting none, and so was that between two nitrides or other such compounds on Si or Ge. On Ge, counting a later comparison, six of the seven contacts that were calculated under 0.35 eV measure 0.49 to 0.60. The ordered alloys, InAs, GaSb, AlSb, AlP, BP, BAs, BeTe, CdSe, the polar faces of CdS, compound contacts on any of these but Si and Ge, hole barriers, interface energies and the effect of changing the face are unchecked.", "properties": {"electron barrier": {"bar": "missed, with an error in a change of 0.42 eV, against a bar of 0.40 and 1.50 for predicting no change, once two partly finished cases are counted", "least_change_taken_as_resolved": "0.45 eV"}}, "failed": {"a barrier's change between two contacts on one III–V crystal": "an error in a change of 0.22 eV, against a bar of 0.40 and 0.17 for predicting no change", "a barrier's change between two nitrides or other such compounds on Si or Ge": "an error in a change of 0.36 eV, against a bar of 0.40 and 0.26 for predicting no change"}}, "notes": ["arsenic's chemical potential is against its layers as r²SCAN relaxed them, which lie much further apart than in grey arsenic", "every interface is clean and at 0 K; the search lets the outer 3 to 4 Å of each crystal mix, which for a reactive metal can take up most or all of the contact, as that may be only 11 Å thick", "the search is short and can miss the lowest arrangement, and the barriers have no image lowering or band bending", "the k-mesh is shifted to leave out the zone's centre, so states at a band's very edge aren't sampled; a negative barrier means that the Fermi level lies in the band, and its size is rough", "VASP supplied the band edges' small steps from the k-mesh to the true extrema, and the spin–orbit shift", "the two mixed elements' chemical potentials differ as the energies of formation of InAs and AlAs do, or as nearly as the contact allows", "InAlAs₂ is an ordered crystal, which stands for the alloy with equal parts"], "caution": "Some of these results are doubtful; see the notes after them.", "electron_barrier_eV": 0.65, "hole_barrier_eV": 0.71, "hse06_band_gap_eV": 1.36, "interface_energy_J_per_m2": 0.04, "interface_energy_with_no_reservoir_J_per_m2": 0.06, "values_are": "means over the cells", "cells_without_a_result": 0, "barrier_standard_error_eV": 0.07, "barrier_standard_error_is": "from the 0.14 eV by which such a contact's cells usually scatter", "chemical_potentials_against_the_elements_eV": {"In": -0.37, "Al": -0.85, "As": -0.37, "Rh": 0.0}, "cells": [{"contact_face": "(110)", "contact_strains_percent": [3.5, 3.1], "area_angstrom2": 98.1, "formula": "Al28As53In24Rh89", "electron_barrier_eV": 0.62, "hole_barrier_eV": 0.74, "interface_energy_J_per_m2": -0.07, "k_mesh": [4, 2, 1], "largest_force_eV_per_angstrom": 0.087, "relaxation_settled": true, "thickest_mixed_layer_angstrom": 4.1, "contact_atoms": 89, "contact_atoms_over_3.6_angstrom_from_the_semiconductors": 39, "structure_from_the_learned_potential": {"lattice_angstrom": [[8.311, 0.0, 0.0], [0.0, 11.803, 0.0], [-2.08, 0.142, 38.665]], "species": ["Rh", "Rh", "Rh", "Rh", "Rh", "Rh", "Rh", "Rh", "Rh", "As", "Al", "Rh", "Rh", "Rh", "Rh", "Rh", "Rh", "Rh", "As", "Al", "Al", "As", "Al", "Rh", "Rh", "As", "Rh", "Rh", "Rh", "As", "Rh", "Rh", "Rh", "In", "Rh", "As", "In", "In", "In", "As", "As", "As", "Al", "Al", "As", "Al", "As", "Al", "As", "As", "As", "As", "As", "As", "In", "In", "In", "In", "Al", "As", "Al", "As", "Al", "As", "Al", "As", "As", "As", "As", "As", "In", "In", "In", "In", "Al", "As", "Al", "As", "Al", "As", "Al", "As", "As", "As", "As", "As", "In", "In", "In", "In", "Al", "As", "Al", "As", "Al", "As", "Al", "As", "As", "As", "As", "As", "In", "In", "In", "In", "Al", "Al", "As", "As", "Al", "Al", "As", "As", "As", "As", "As", "As", "In", "In", "In", "In", "Rh", "Rh", "Al", "As", "Al", "Al", "Al", "Rh", "As", "Rh", "Rh", "Rh", "Rh", "Rh", "Rh", "Rh", "As", "As", "Rh", "Rh", "Rh", "Rh", "Rh", "Rh", "Rh", "Rh", "Rh", "Rh", "Rh", "Rh", "Rh", "Rh", "Rh", "Rh", "Rh", "Rh", "Rh", "Rh", "Rh", "Rh", "Rh", "Rh", "Rh", "Rh", "Rh", "Rh", "Rh", "Rh", "Rh", "Rh", "Rh", "Rh", "Rh", "Rh", "Rh", "Rh", "Rh", "Rh", "Rh", "Rh", "Rh", "Rh", "Rh", "Rh", "Rh", "Rh", "Rh", "Rh", "Rh", "Rh", "Rh", "Rh"], "cartesian_positions_angstrom": [[3.392, 2.612, -15.051], [6.29, 6.518, -14.923], [0.674, 2.664, -14.935], [6.264, 10.519, -14.807], [6.236, 2.707, -14.833], [3.521, 6.596, -14.778], [0.747, 6.547, -14.781], [0.679, 10.537, -14.747], [3.513, 10.365, -14.514], [1.683, 8.56, -13.692], [4.93, 8.364, -13.592], [2.096, 0.816, -13.623], [2.24, 4.502, -13.538], [7.713, 4.539, -13.493], [7.479, 8.443, -13.464], [4.926, 0.682, -13.433], [7.704, 0.765, -13.439], [5.047, 4.998, -13.193], [4.022, 2.824, -12.785], [0.783, 2.717, -12.34], [-0.116, 10.378, -12.287], [7.608, 6.495, -12.161], [3.176, 6.335, -12.129], [6.349, 2.672, -12.066], [5.651, 10.275, -11.95], [3.28, 11.274, -12.082], [3.174, 8.837, -11.845], [1.006, 5.134, -11.16], [5.564, 7.486, -11.12], [6.73, 0.528, -11.189], [1.108, 0.374, -11.161], [3.558, 4.102, -10.859], [6.518, 4.873, -10.698], [1.564, 7.602, -9.993], [7.536, 10.619, -9.697], [4.639, 5.815, -9.634], [4.641, 9.857, -9.484], [5.428, 2.724, -9.446], [1.897, 2.505, -9.568], [7.134, 8.281, -9.421], [1.539, 10.704, -9.349], [-0.054, 4.424, -9.113], [8.163, 11.67, -7.409], [4.068, 11.632, -7.319], [2.145, 7.317, -7.355], [0.146, 5.905, -7.168], [6.081, 1.309, -7.32], [4.248, 6.089, -7.165], [1.999, 1.251, -7.256], [6.43, 7.292, -7.22], [8.311, 10.455, -5.194], [8.311, 4.554, -5.194], [4.156, 10.455, -5.194], [4.156, 4.554, -5.194], [6.233, 8.852, -5.194], [6.233, 2.951, -5.194], [2.078, 8.852, -5.194], [2.078, 2.951, -5.194], [8.311, 0.0, -3.117], [6.233, 7.249, -3.117], [8.311, 5.901, -3.117], [6.233, 1.348, -3.117], [4.156, 0.0, -3.117], [2.078, 7.249, -3.117], [4.156, 5.901, -3.117], [2.078, 1.348, -3.117], [8.311, 10.455, -1.039], [8.311, 4.554, -1.039], [4.156, 10.455, -1.039], [4.156, 4.554, -1.039], [6.233, 8.852, -1.039], [6.233, 2.951, -1.039], [2.078, 8.852, -1.039], [2.078, 2.951, -1.039], [8.311, 0.0, 1.039], [6.233, 7.249, 1.039], [8.311, 5.901, 1.039], [6.233, 1.348, 1.039], [4.156, 0.0, 1.039], [2.078, 7.249, 1.039], [4.156, 5.901, 1.039], [2.078, 1.348, 1.039], [8.311, 10.455, 3.117], [8.311, 4.554, 3.117], [4.156, 10.455, 3.117], [4.156, 4.554, 3.117], [6.233, 8.852, 3.117], [6.233, 2.951, 3.117], [2.078, 8.852, 3.117], [2.078, 2.951, 3.117], [8.311, 0.0, 5.194], [6.233, 7.249, 5.194], [8.311, 5.901, 5.194], [6.233, 1.348, 5.194], [4.156, 0.0, 5.194], [2.078, 7.249, 5.194], [4.156, 5.901, 5.194], [2.078, 1.348, 5.194], [-0.002, 4.44, 7.212], [-0.001, 10.482, 7.24], [4.154, 10.517, 7.245], [4.155, 4.466, 7.263], [6.222, 8.916, 7.22], [2.085, 8.916, 7.22], [2.076, 2.858, 7.388], [6.229, 2.856, 7.388], [-0.001, 5.877, 9.162], [4.155, 5.959, 9.198], [2.046, 7.23, 9.198], [6.265, 7.231, 9.2], [-0.002, 11.761, 9.329], [4.153, 11.807, 9.349], [2.052, 1.327, 9.618], [6.255, 1.326, 9.619], [4.157, 10.099, 11.043], [0.0, 10.235, 11.304], [8.311, 5.113, 11.551], [4.16, 5.358, 11.631], [2.101, 8.43, 11.543], [6.208, 8.429, 11.546], [6.706, 1.865, 12.274], [1.603, 1.859, 12.272], [1.938, 6.035, 12.875], [6.378, 6.038, 12.881], [4.157, 10.63, 13.397], [4.151, 2.323, 13.411], [4.153, 7.166, 13.416], [1.356, 10.716, 13.432], [6.954, 10.718, 13.429], [0.002, 3.659, 13.388], [0.004, 7.004, 13.83], [4.157, 4.666, 13.968], [5.62, 8.815, 14.42], [2.696, 8.818, 14.433], [2.749, 0.67, 14.453], [5.56, 0.676, 14.452], [-0.002, 0.782, 14.491], [0.002, 9.073, 14.724], [1.912, 4.612, 14.854], [6.402, 4.61, 14.855], [1.419, 6.75, 15.838], [6.896, 6.751, 15.835], [4.15, 2.694, 15.881], [4.157, 6.796, 15.902], [6.951, 2.607, 15.907], [1.359, 2.605, 15.892], [4.155, 10.62, 15.964], [6.882, 10.719, 16.063], [1.422, 10.717, 16.076], [5.538, 8.698, 17.204], [2.773, 8.698, 17.221], [2.816, 4.752, 17.206], [5.492, 4.744, 17.193], [5.5, 0.82, 17.249], [2.806, 0.817, 17.249], [-0.004, 4.731, 17.192], [-0.0, 0.759, 17.282], [-0.006, 8.733, 17.335], [6.928, 2.785, 18.531], [6.889, 10.643, 18.641], [6.94, 6.712, 18.534], [4.156, 2.822, 18.565], [4.152, 10.648, 18.604], [4.154, 6.7, 18.553], [1.377, 2.783, 18.495], [1.413, 10.64, 18.66], [1.358, 6.715, 18.53], [5.531, 0.83, 19.882], [5.533, 8.66, 19.869], [5.55, 4.748, 19.873], [2.788, 0.811, 19.898], [2.773, 8.662, 19.858], [2.762, 4.764, 19.89], [0.004, 0.819, 19.864], [-0.012, 8.676, 19.901], [0.002, 4.75, 19.837], [4.159, 10.638, 21.228], [4.156, 6.724, 21.16], [4.107, 2.795, 21.217], [1.383, 10.64, 21.291], [1.386, 6.723, 21.193], [1.403, 2.777, 21.07], [6.923, 10.67, 21.225], [6.931, 6.718, 21.191], [6.918, 2.777, 21.136], [2.804, 8.69, 22.535], [2.749, 4.765, 22.55], [2.764, 0.781, 22.53], [0.06, 8.687, 22.555], [-0.027, 4.755, 22.481], [-0.042, 0.774, 22.486], [5.554, 8.687, 22.512], [5.539, 4.722, 22.484], [5.487, 0.849, 22.536]]}, "structure_relaxed_in_r2scan": {"lattice_angstrom": [[8.311, 0.0, 0.0], [0.0, 11.803, 0.0], [-2.054, 0.163, 38.662]], "species": ["Rh", "Rh", "Rh", "Rh", "Rh", "Rh", "Rh", "Rh", "Rh", "As", "Al", "Rh", "Rh", "Rh", "Rh", "Rh", "Rh", "Rh", "As", "Al", "Al", "As", "Al", "Rh", "Rh", "As", "Rh", "Rh", "Rh", "As", "Rh", "Rh", "Rh", "In", "Rh", "As", "In", "In", "In", "As", "As", "As", "Al", "Al", "As", "Al", "As", "Al", "As", "As", "As", "As", "As", "As", "In", "In", "In", "In", "Al", "As", "Al", "As", "Al", "As", "Al", "As", "As", "As", "As", "As", "In", "In", "In", "In", "Al", "As", "Al", "As", "Al", "As", "Al", "As", "As", "As", "As", "As", "In", "In", "In", "In", "Al", "As", "Al", "As", "Al", "As", "Al", "As", "As", "As", "As", "As", "In", "In", "In", "In", "Al", "Al", "As", "As", "Al", "Al", "As", "As", "As", "As", "As", "As", "In", "In", "In", "In", "Rh", "Rh", "Al", "As", "Al", "Al", "Al", "Rh", "As", "Rh", "Rh", "Rh", "Rh", "Rh", "Rh", "Rh", "As", "As", "Rh", "Rh", "Rh", "Rh", "Rh", "Rh", "Rh", "Rh", "Rh", "Rh", "Rh", "Rh", "Rh", "Rh", "Rh", "Rh", "Rh", "Rh", "Rh", "Rh", "Rh", "Rh", "Rh", "Rh", "Rh", "Rh", "Rh", "Rh", "Rh", "Rh", "Rh", "Rh", "Rh", "Rh", "Rh", "Rh", "Rh", "Rh", "Rh", "Rh", "Rh", "Rh", "Rh", "Rh", "Rh", "Rh", "Rh", "Rh", "Rh", "Rh", "Rh", "Rh", "Rh", "Rh"], "cartesian_positions_angstrom": [[3.476, 2.655, -14.995], [6.215, 6.519, -14.852], [0.627, 2.672, -14.899], [6.214, 10.502, -14.787], [6.214, 2.681, -14.858], [3.489, 6.591, -14.719], [0.684, 6.522, -14.784], [0.64, 10.531, -14.746], [3.459, 10.411, -14.584], [1.717, 8.534, -13.729], [4.961, 8.44, -13.589], [2.074, 0.849, -13.562], [2.164, 4.508, -13.52], [7.615, 4.553, -13.484], [7.491, 8.456, -13.457], [4.887, 0.682, -13.512], [7.636, 0.765, -13.475], [4.926, 4.693, -13.41], [3.629, 2.579, -12.628], [0.568, 2.69, -12.316], [-0.157, 10.419, -12.329], [7.675, 6.531, -12.144], [3.294, 6.277, -12.137], [6.19, 2.623, -12.099], [5.646, 10.353, -11.877], [3.295, 11.202, -12.102], [3.18, 8.778, -11.842], [1.0, 5.028, -11.142], [5.614, 7.639, -11.029], [6.848, 0.565, -11.126], [1.082, 0.311, -11.101], [3.702, 4.112, -10.873], [6.48, 4.928, -10.833], [1.57, 7.472, -10.032], [7.579, 10.614, -9.614], [4.661, 5.898, -9.655], [4.699, 9.84, -9.422], [5.63, 2.774, -9.433], [1.877, 2.603, -9.636], [7.21, 8.276, -9.316], [1.618, 10.402, -9.544], [-0.18, 4.397, -9.099], [8.204, 11.666, -7.436], [4.073, 11.647, -7.338], [2.165, 7.318, -7.35], [0.17, 5.891, -7.184], [6.098, 1.31, -7.314], [4.268, 6.098, -7.171], [2.002, 1.28, -7.312], [6.458, 7.267, -7.174], [8.311, 10.455, -5.194], [8.311, 4.554, -5.194], [4.156, 10.455, -5.194], [4.156, 4.554, -5.194], [6.233, 8.852, -5.194], [6.233, 2.951, -5.194], [2.078, 8.852, -5.194], [2.078, 2.951, -5.194], [8.311, 0.0, -3.117], [6.233, 7.249, -3.117], [8.311, 5.901, -3.117], [6.233, 1.348, -3.117], [4.156, 0.0, -3.117], [2.078, 7.249, -3.117], [4.156, 5.901, -3.117], [2.078, 1.348, -3.117], [8.311, 10.455, -1.039], [8.311, 4.554, -1.039], [4.156, 10.455, -1.039], [4.156, 4.554, -1.039], [6.233, 8.852, -1.039], [6.233, 2.951, -1.039], [2.078, 8.852, -1.039], [2.078, 2.951, -1.039], [8.311, 0.0, 1.039], [6.233, 7.249, 1.039], [8.311, 5.901, 1.039], [6.233, 1.348, 1.039], [4.156, 0.0, 1.039], [2.078, 7.249, 1.039], [4.156, 5.901, 1.039], [2.078, 1.348, 1.039], [8.311, 10.455, 3.117], [8.311, 4.554, 3.117], [4.156, 10.455, 3.117], [4.156, 4.554, 3.117], [6.233, 8.852, 3.117], [6.233, 2.951, 3.117], [2.078, 8.852, 3.117], [2.078, 2.951, 3.117], [8.311, 0.0, 5.194], [6.233, 7.249, 5.194], [8.311, 5.901, 5.194], [6.233, 1.348, 5.194], [4.156, 0.0, 5.194], [2.078, 7.249, 5.194], [4.156, 5.901, 5.194], [2.078, 1.348, 5.194], [-0.001, 4.429, 7.206], [-0.001, 10.461, 7.228], [4.157, 10.498, 7.238], [4.156, 4.447, 7.254], [6.225, 8.894, 7.236], [2.087, 8.899, 7.232], [2.072, 2.847, 7.4], [6.238, 2.844, 7.4], [-0.0, 5.857, 9.166], [4.157, 5.929, 9.202], [2.048, 7.206, 9.197], [6.266, 7.211, 9.211], [-0.002, 11.711, 9.338], [4.151, 11.782, 9.349], [2.044, 1.306, 9.613], [6.262, 1.303, 9.613], [4.15, 10.081, 11.053], [0.002, 10.157, 11.287], [8.32, 5.077, 11.555], [4.154, 5.343, 11.654], [2.108, 8.41, 11.545], [6.199, 8.419, 11.561], [6.71, 1.861, 12.263], [1.601, 1.861, 12.264], [1.946, 6.033, 12.903], [6.376, 6.018, 12.895], [4.157, 10.638, 13.415], [4.149, 2.347, 13.398], [4.161, 7.166, 13.418], [1.34, 10.719, 13.461], [6.971, 10.72, 13.46], [-0.004, 3.627, 13.408], [-0.001, 7.006, 13.769], [4.161, 4.69, 14.004], [5.612, 8.811, 14.44], [2.703, 8.807, 14.454], [2.753, 0.697, 14.454], [5.55, 0.702, 14.45], [0.001, 0.85, 14.43], [-0.0, 9.034, 14.743], [1.946, 4.636, 14.909], [6.376, 4.634, 14.907], [1.397, 6.774, 15.858], [6.916, 6.77, 15.854], [4.159, 2.692, 15.9], [4.159, 6.814, 15.909], [6.967, 2.634, 15.9], [1.342, 2.636, 15.891], [4.154, 10.64, 15.966], [6.902, 10.742, 16.041], [1.409, 10.734, 16.048], [5.544, 8.732, 17.236], [2.772, 8.729, 17.236], [2.807, 4.777, 17.218], [5.5, 4.778, 17.208], [5.52, 0.828, 17.262], [2.792, 0.827, 17.26], [0.005, 4.761, 17.216], [0.004, 0.802, 17.3], [-0.003, 8.75, 17.345], [6.933, 2.8, 18.542], [6.914, 10.668, 18.647], [6.947, 6.743, 18.547], [4.156, 2.844, 18.553], [4.153, 10.667, 18.609], [4.156, 6.738, 18.576], [1.38, 2.799, 18.517], [1.398, 10.669, 18.659], [1.37, 6.743, 18.545], [5.528, 0.848, 19.881], [5.54, 8.692, 19.889], [5.553, 4.77, 19.864], [2.784, 0.819, 19.893], [2.767, 8.688, 19.867], [2.767, 4.785, 19.885], [-0.003, 0.832, 19.895], [-0.006, 8.692, 19.91], [0.001, 4.765, 19.854], [4.176, 10.658, 21.246], [4.161, 6.752, 21.195], [4.123, 2.802, 21.201], [1.382, 10.655, 21.277], [1.392, 6.736, 21.207], [1.387, 2.794, 21.096], [6.92, 10.682, 21.233], [6.931, 6.727, 21.206], [6.925, 2.806, 21.147], [2.79, 8.701, 22.541], [2.766, 4.79, 22.514], [2.773, 0.799, 22.503], [0.039, 8.694, 22.539], [-0.027, 4.76, 22.491], [-0.018, 0.839, 22.509], [5.543, 8.689, 22.528], [5.532, 4.755, 22.48], [5.518, 0.863, 22.511]]}}, {"contact_face": "(110)", "contact_strains_percent": [3.5, 3.1], "area_angstrom2": 98.1, "formula": "Al29As52In24Rh91", "electron_barrier_eV": 0.67, "hole_barrier_eV": 0.69, "interface_energy_J_per_m2": -0.04, "rough_electron_barriers_at_the_semiconductors_upper_and_lower_faces_from_the_field_in_its_middle_eV": [0.78, 0.55], "depth_of_the_deepest_atom_whose_bonding_differs_from_the_bulks_angstrom": 4.1, "k_mesh": [4, 2, 1], "largest_force_eV_per_angstrom": 0.084, "relaxation_settled": true, "thickest_mixed_layer_angstrom": 3.2, "contact_atoms": 91, "contact_atoms_over_3.6_angstrom_from_the_semiconductors": 39, "structure_from_the_learned_potential": {"lattice_angstrom": [[8.311, 0.0, 0.0], [0.0, 11.803, 0.0], [2.845, 5.315, 38.676]], "species": ["Rh", "Rh", "Rh", "Rh", "Rh", "Rh", "Rh", "Rh", "Rh", "Rh", "Rh", "Rh", "Rh", "Rh", "Rh", "Rh", "Rh", "Rh", "As", "As", "Al", "Al", "Al", "Al", "Rh", "Rh", "Rh", "As", "As", "Rh", "Rh", "Al", "Rh", "Rh", "Rh", "As", "In", "As", "In", "As", "In", "As", "In", "Al", "Al", "Al", "Al", "As", "As", "As", "As", "As", "As", "As", "As", "In", "In", "In", "In", "Al", "As", "Al", "As", "Al", "As", "Al", "As", "As", "As", "As", "As", "In", "In", "In", "In", "Al", "As", "Al", "As", "Al", "As", "Al", "As", "As", "As", "As", "As", "In", "In", "In", "In", "Al", "As", "Al", "As", "Al", "As", "Al", "As", "As", "As", "As", "As", "In", "In", "In", "In", "Al", "Al", "As", "Al", "Al", "As", "As", "As", "As", "As", "As", "In", "As", "In", "Rh", "Rh", "In", "Al", "In", "As", "Rh", "Al", "As", "Rh", "Al", "Rh", "Rh", "Rh", "Rh", "Rh", "Rh", "Rh", "Al", "As", "As", "Rh", "Rh", "Rh", "Rh", "Rh", "Rh", "Rh", "Rh", "Rh", "Rh", "Rh", "Rh", "Rh", "Rh", "Rh", "Rh", "Rh", "Rh", "Rh", "Rh", "Rh", "Rh", "Rh", "Rh", "Rh", "Rh", "Rh", "Rh", "Rh", "Rh", "Rh", "Rh", "Rh", "Rh", "Rh", "Rh", "Rh", "Rh", "Rh", "Rh", "Rh", "Rh", "Rh", "Rh", "Rh", "Rh", "Rh", "Rh", "Rh", "Rh", "Rh", "Rh", "Rh", "Rh"], "cartesian_positions_angstrom": [[8.212, 6.071, -15.011], [6.324, 11.346, -15.02], [4.569, 4.746, -14.985], [2.656, 10.044, -15.029], [7.266, 8.713, -15.014], [1.683, 0.836, -15.016], [5.456, 2.181, -14.96], [3.594, 7.384, -15.007], [0.881, 3.477, -14.893], [4.018, 0.326, -13.764], [2.255, 5.416, -13.679], [7.75, 1.466, -13.704], [6.882, 4.082, -13.628], [3.15, 2.883, -13.503], [0.188, 10.582, -13.493], [5.924, 6.696, -13.434], [4.957, 9.429, -13.373], [1.317, 8.017, -13.367], [3.696, 7.53, -12.582], [7.339, 8.57, -12.579], [2.568, 10.247, -12.606], [0.017, 5.933, -12.507], [6.188, 11.581, -12.504], [4.473, 4.713, -12.445], [1.662, 0.819, -12.357], [5.583, 2.237, -12.087], [1.035, 3.791, -11.684], [7.947, 1.958, -11.338], [3.363, 1.984, -11.2], [2.268, 6.334, -11.09], [4.081, 11.52, -11.152], [0.279, 11.117, -11.078], [6.484, 4.966, -10.962], [6.284, 9.744, -10.747], [6.723, 0.483, -9.958], [0.395, 5.295, -9.76], [6.225, 7.329, -9.848], [4.112, 5.316, -9.649], [2.143, 8.486, -9.574], [4.296, 10.12, -9.268], [5.811, 2.997, -9.404], [8.091, 9.957, -9.029], [2.206, 3.279, -9.148], [4.103, 11.694, -7.328], [8.215, 11.794, -7.343], [0.121, 5.913, -7.226], [4.227, 5.979, -7.197], [6.112, 1.351, -7.328], [2.029, 1.328, -7.337], [6.341, 7.183, -7.217], [2.148, 7.272, -7.204], [8.311, 10.455, -5.194], [8.311, 4.554, -5.194], [4.156, 10.455, -5.194], [4.156, 4.554, -5.194], [6.233, 8.852, -5.194], [6.233, 2.951, -5.194], [2.078, 8.852, -5.194], [2.078, 2.951, -5.194], [8.311, 0.0, -3.117], [6.233, 7.249, -3.117], [8.311, 5.901, -3.117], [6.233, 1.348, -3.117], [4.156, 0.0, -3.117], [2.078, 7.249, -3.117], [4.156, 5.901, -3.117], [2.078, 1.348, -3.117], [8.311, 10.455, -1.039], [8.311, 4.554, -1.039], [4.156, 10.455, -1.039], [4.156, 4.554, -1.039], [6.233, 8.852, -1.039], [6.233, 2.951, -1.039], [2.078, 8.852, -1.039], [2.078, 2.951, -1.039], [8.311, 0.0, 1.039], [6.233, 7.249, 1.039], [8.311, 5.901, 1.039], [6.233, 1.348, 1.039], [4.156, 0.0, 1.039], [2.078, 7.249, 1.039], [4.156, 5.901, 1.039], [2.078, 1.348, 1.039], [8.311, 10.455, 3.117], [8.311, 4.554, 3.117], [4.156, 10.455, 3.117], [4.156, 4.554, 3.117], [6.233, 8.852, 3.117], [6.233, 2.951, 3.117], [2.078, 8.852, 3.117], [2.078, 2.951, 3.117], [8.311, 0.0, 5.194], [6.233, 7.249, 5.194], [8.311, 5.901, 5.194], [6.233, 1.348, 5.194], [4.156, 0.0, 5.194], [2.078, 7.249, 5.194], [4.156, 5.901, 5.194], [2.078, 1.348, 5.194], [8.277, 4.437, 7.12], [4.186, 4.411, 7.182], [0.015, 10.506, 7.269], [4.164, 10.512, 7.304], [2.076, 8.914, 7.25], [6.248, 8.896, 7.304], [2.06, 2.884, 7.36], [6.256, 2.816, 7.369], [8.2, 5.81, 9.086], [4.087, 5.757, 9.181], [2.017, 7.035, 9.101], [4.111, 12.023, 9.278], [0.075, 11.88, 9.349], [6.13, 7.151, 9.401], [6.31, 1.393, 9.597], [2.059, 1.557, 9.655], [0.275, 10.016, 10.939], [8.074, 4.43, 11.068], [4.055, 10.668, 11.3], [2.033, 7.975, 11.463], [3.975, 4.899, 11.523], [5.989, 8.908, 11.532], [7.485, 2.103, 11.679], [6.416, 6.225, 11.912], [1.841, 2.123, 12.595], [1.811, 10.978, 12.68], [5.773, 3.629, 12.881], [6.642, 0.368, 13.072], [3.557, 9.161, 13.192], [0.818, 4.807, 13.233], [8.068, 7.374, 13.239], [7.749, 9.965, 13.28], [4.288, 6.628, 13.295], [4.181, 11.996, 13.338], [3.117, 4.231, 13.886], [2.002, 6.911, 14.199], [6.0, 8.042, 14.343], [0.454, 0.441, 14.365], [7.898, 2.923, 14.438], [6.961, 5.494, 14.516], [5.224, 10.359, 14.749], [1.522, 9.361, 14.752], [3.972, 2.07, 14.769], [6.262, 0.836, 15.507], [2.711, 11.356, 15.663], [5.558, 3.561, 15.753], [4.567, 6.115, 15.746], [1.786, 2.245, 15.77], [0.933, 4.851, 15.78], [3.684, 8.635, 15.847], [8.255, 7.473, 15.873], [7.428, 10.126, 15.866], [3.219, 4.206, 17.036], [2.275, 6.722, 17.064], [0.408, 0.291, 17.067], [6.009, 8.127, 17.115], [7.784, 2.883, 17.104], [6.892, 5.514, 17.118], [4.129, 1.534, 17.145], [1.395, 9.395, 17.184], [5.033, 10.745, 17.164], [1.802, 2.216, 18.411], [6.438, 0.898, 18.355], [2.736, 11.41, 18.398], [0.889, 4.833, 18.418], [5.527, 3.54, 18.419], [8.286, 7.484, 18.48], [4.599, 6.174, 18.413], [7.369, 10.096, 18.474], [3.679, 8.796, 18.472], [7.82, 2.86, 19.759], [4.124, 1.576, 19.795], [0.427, 0.254, 19.744], [6.888, 5.501, 19.738], [3.21, 4.189, 19.706], [5.978, 8.126, 19.757], [2.278, 6.803, 19.705], [5.046, 10.744, 19.782], [1.365, 9.43, 19.803], [5.522, 3.531, 21.012], [1.815, 2.228, 21.022], [6.42, 0.906, 21.019], [4.582, 6.156, 21.044], [0.895, 4.838, 21.02], [3.68, 8.776, 21.114], [8.284, 7.465, 21.091], [2.733, 11.409, 21.028], [7.359, 10.087, 21.075], [3.192, 4.179, 22.382], [7.818, 2.88, 22.438], [4.134, 1.58, 22.446], [2.281, 6.82, 22.337], [6.9, 5.479, 22.349], [1.368, 9.443, 22.429], [5.96, 8.105, 22.425], [0.444, 0.254, 22.419], [5.07, 10.753, 22.397]]}, "structure_relaxed_in_r2scan": {"lattice_angstrom": [[8.311, 0.0, 0.0], [0.0, 11.803, 0.0], [2.849, 5.299, 38.677]], "species": ["Rh", "Rh", "Rh", "Rh", "Rh", "Rh", "Rh", "Rh", "Rh", "Rh", "Rh", "Rh", "Rh", "Rh", "Rh", "Rh", "Rh", "Rh", "As", "As", "Al", "Al", "Al", "Al", "Rh", "Rh", "Rh", "As", "As", "Rh", "Rh", "Al", "Rh", "Rh", "Rh", "As", "In", "As", "In", "As", "In", "As", "In", "Al", "Al", "Al", "Al", "As", "As", "As", "As", "As", "As", "As", "As", "In", "In", "In", "In", "Al", "As", "Al", "As", "Al", "As", "Al", "As", "As", "As", "As", "As", "In", "In", "In", "In", "Al", "As", "Al", "As", "Al", "As", "Al", "As", "As", "As", "As", "As", "In", "In", "In", "In", "Al", "As", "Al", "As", "Al", "As", "Al", "As", "As", "As", "As", "As", "In", "In", "In", "In", "Al", "Al", "As", "Al", "Al", "As", "As", "As", "As", "As", "As", "In", "As", "In", "Rh", "Rh", "In", "Al", "In", "As", "Rh", "Al", "As", "Rh", "Al", "Rh", "Rh", "Rh", "Rh", "Rh", "Rh", "Rh", "Al", "As", "As", "Rh", "Rh", "Rh", "Rh", "Rh", "Rh", "Rh", "Rh", "Rh", "Rh", "Rh", "Rh", "Rh", "Rh", "Rh", "Rh", "Rh", "Rh", "Rh", "Rh", "Rh", "Rh", "Rh", "Rh", "Rh", "Rh", "Rh", "Rh", "Rh", "Rh", "Rh", "Rh", "Rh", "Rh", "Rh", "Rh", "Rh", "Rh", "Rh", "Rh", "Rh", "Rh", "Rh", "Rh", "Rh", "Rh", "Rh", "Rh", "Rh", "Rh", "Rh", "Rh", "Rh", "Rh"], "cartesian_positions_angstrom": [[8.208, 6.061, -14.982], [6.32, 11.364, -15.001], [4.58, 4.772, -14.968], [2.653, 10.057, -15.007], [7.273, 8.719, -15.006], [1.686, 0.835, -15.015], [5.463, 2.191, -14.948], [3.575, 7.371, -14.996], [0.887, 3.488, -14.886], [3.996, 0.309, -13.758], [2.247, 5.406, -13.685], [7.766, 1.491, -13.714], [6.87, 4.11, -13.612], [3.175, 2.875, -13.541], [0.239, 10.614, -13.522], [5.945, 6.711, -13.407], [4.951, 9.428, -13.412], [1.327, 8.04, -13.35], [3.686, 7.538, -12.592], [7.339, 8.628, -12.594], [2.607, 10.248, -12.561], [0.008, 5.984, -12.471], [6.192, 11.575, -12.515], [4.45, 4.739, -12.444], [1.68, 0.837, -12.361], [5.57, 2.217, -12.132], [0.979, 3.781, -11.761], [7.943, 1.928, -11.351], [3.372, 1.999, -11.169], [2.291, 6.298, -11.107], [4.112, 11.554, -11.137], [0.285, 11.102, -11.101], [6.46, 4.997, -10.992], [6.27, 9.758, -10.746], [6.744, 0.511, -9.881], [0.363, 5.302, -9.764], [6.194, 7.346, -9.858], [4.096, 5.305, -9.607], [2.159, 8.45, -9.571], [4.278, 10.119, -9.261], [5.797, 3.012, -9.443], [8.101, 9.94, -9.049], [2.138, 3.3, -9.172], [4.092, 11.698, -7.34], [8.218, 11.78, -7.357], [0.126, 5.907, -7.238], [4.223, 5.984, -7.186], [6.114, 1.347, -7.351], [2.019, 1.334, -7.355], [6.341, 7.172, -7.211], [2.144, 7.266, -7.191], [8.311, 10.455, -5.194], [8.311, 4.554, -5.194], [4.156, 10.455, -5.194], [4.156, 4.554, -5.194], [6.233, 8.852, -5.194], [6.233, 2.951, -5.194], [2.078, 8.852, -5.194], [2.078, 2.951, -5.194], [8.311, 0.0, -3.117], [6.233, 7.249, -3.117], [8.311, 5.901, -3.117], [6.233, 1.348, -3.117], [4.156, 0.0, -3.117], [2.078, 7.249, -3.117], [4.156, 5.901, -3.117], [2.078, 1.348, -3.117], [8.311, 10.455, -1.039], [8.311, 4.554, -1.039], [4.156, 10.455, -1.039], [4.156, 4.554, -1.039], [6.233, 8.852, -1.039], [6.233, 2.951, -1.039], [2.078, 8.852, -1.039], [2.078, 2.951, -1.039], [8.311, 0.0, 1.039], [6.233, 7.249, 1.039], [8.311, 5.901, 1.039], [6.233, 1.348, 1.039], [4.156, 0.0, 1.039], [2.078, 7.249, 1.039], [4.156, 5.901, 1.039], [2.078, 1.348, 1.039], [8.311, 10.455, 3.117], [8.311, 4.554, 3.117], [4.156, 10.455, 3.117], [4.156, 4.554, 3.117], [6.233, 8.852, 3.117], [6.233, 2.951, 3.117], [2.078, 8.852, 3.117], [2.078, 2.951, 3.117], [8.311, 0.0, 5.194], [6.233, 7.249, 5.194], [8.311, 5.901, 5.194], [6.233, 1.348, 5.194], [4.156, 0.0, 5.194], [2.078, 7.249, 5.194], [4.156, 5.901, 5.194], [2.078, 1.348, 5.194], [8.278, 4.43, 7.105], [4.184, 4.415, 7.175], [-0.002, 10.489, 7.263], [4.152, 10.518, 7.301], [2.073, 8.916, 7.251], [6.224, 8.889, 7.31], [2.064, 2.893, 7.356], [6.25, 2.816, 7.374], [8.215, 5.801, 9.084], [4.106, 5.747, 9.197], [2.036, 7.033, 9.099], [4.062, 12.024, 9.286], [0.041, 11.889, 9.327], [6.148, 7.142, 9.373], [6.267, 1.396, 9.59], [2.023, 1.574, 9.635], [0.323, 10.051, 10.943], [8.068, 4.47, 11.092], [4.06, 10.593, 11.265], [2.032, 7.972, 11.477], [3.979, 4.917, 11.558], [6.009, 8.907, 11.507], [7.421, 2.128, 11.646], [6.372, 6.24, 11.905], [1.764, 2.103, 12.625], [1.84, 10.999, 12.691], [5.78, 3.645, 12.92], [6.699, 0.387, 13.085], [3.517, 9.178, 13.22], [0.832, 4.79, 13.25], [8.039, 7.32, 13.254], [7.738, 9.946, 13.26], [4.284, 6.667, 13.331], [4.184, 12.028, 13.277], [3.119, 4.202, 13.923], [1.997, 6.912, 14.202], [6.017, 8.068, 14.394], [0.467, 0.356, 14.429], [7.924, 2.874, 14.432], [6.969, 5.484, 14.518], [5.23, 10.386, 14.715], [1.513, 9.397, 14.785], [3.961, 2.021, 14.809], [6.294, 0.834, 15.551], [2.763, 11.389, 15.685], [5.543, 3.551, 15.747], [4.565, 6.107, 15.745], [1.788, 2.246, 15.788], [0.924, 4.848, 15.786], [3.71, 8.653, 15.855], [8.256, 7.442, 15.893], [7.425, 10.108, 15.873], [3.219, 4.206, 17.069], [2.271, 6.743, 17.081], [0.422, 0.284, 17.098], [5.995, 8.138, 17.112], [7.789, 2.896, 17.098], [6.877, 5.506, 17.108], [4.138, 1.552, 17.18], [1.411, 9.397, 17.189], [5.05, 10.737, 17.158], [1.805, 2.211, 18.419], [6.449, 0.898, 18.382], [2.751, 11.406, 18.418], [0.907, 4.823, 18.42], [5.533, 3.55, 18.423], [8.281, 7.468, 18.481], [4.599, 6.182, 18.434], [7.368, 10.086, 18.486], [3.69, 8.771, 18.491], [7.827, 2.861, 19.77], [4.138, 1.576, 19.804], [0.429, 0.243, 19.748], [6.907, 5.485, 19.753], [3.225, 4.182, 19.717], [5.982, 8.124, 19.752], [2.287, 6.789, 19.708], [5.038, 10.738, 19.79], [1.361, 9.423, 19.811], [5.531, 3.536, 21.027], [1.829, 2.22, 21.029], [6.432, 0.906, 21.036], [4.584, 6.153, 21.054], [0.901, 4.838, 21.022], [3.68, 8.787, 21.122], [8.285, 7.47, 21.093], [2.726, 11.4, 21.045], [7.366, 10.085, 21.083], [3.19, 4.174, 22.367], [7.827, 2.872, 22.418], [4.126, 1.571, 22.438], [2.288, 6.824, 22.342], [6.906, 5.504, 22.352], [1.373, 9.431, 22.439], [5.974, 8.096, 22.417], [0.442, 0.27, 22.409], [5.078, 10.746, 22.396]]}}, {"contact_face": "(100)", "contact_strains_percent": [3.8, -1.8], "area_angstrom2": 73.6, "formula": "Al21As39In18Rh73", "electron_barrier_eV": 0.66, "hole_barrier_eV": 0.7, "interface_energy_J_per_m2": 0.3, "rough_electron_barriers_at_the_semiconductors_upper_and_lower_faces_from_the_field_in_its_middle_eV": [0.88, 0.45], "k_mesh": [4, 2, 1], "largest_force_eV_per_angstrom": 0.107, "relaxation_settled": true, "thickest_mixed_layer_angstrom": 2.0, "contact_atoms": 73, "contact_atoms_over_3.6_angstrom_from_the_semiconductors": 37, "structure_from_the_learned_potential": {"lattice_angstrom": [[0.0, 5.901, 0.0], [-12.467, 0.0, 0.0], [-3.109, -2.459, 39.825]], "species": ["Rh", "Rh", "Rh", "Rh", "Rh", "Rh", "Rh", "Rh", "Rh", "Rh", "Rh", "Rh", "Rh", "Rh", "Rh", "Rh", "Rh", "Rh", "Rh", "Rh", "As", "Al", "Al", "As", "As", "Al", "Rh", "Rh", "In", "As", "As", "As", "In", "In", "Al", "Al", "Al", "As", "As", "As", "As", "As", "As", "In", "In", "In", "Al", "As", "Al", "As", "Al", "As", "As", "As", "As", "In", "In", "In", "Al", "As", "Al", "As", "Al", "As", "As", "As", "As", "In", "In", "In", "Al", "As", "Al", "As", "Al", "As", "As", "As", "As", "In", "In", "In", "Al", "Al", "As", "Al", "As", "As", "In", "As", "As", "As", "In", "In", "Rh", "Rh", "As", "Al", "As", "As", "Al", "Rh", "Rh", "Rh", "Rh", "Rh", "Al", "Rh", "Rh", "Rh", "Rh", "Rh", "Rh", "Rh", "Rh", "Rh", "Rh", "Rh", "Rh", "Rh", "Rh", "Rh", "Rh", "Rh", "Rh", "Rh", "Rh", "Rh", "Rh", "Rh", "Rh", "Rh", "Rh", "Rh", "Rh", "Rh", "Rh", "Rh", "Rh", "Rh", "Rh", "Rh", "Rh", "Rh", "Rh", "Rh", "Rh", "Rh", "Rh", "Rh", "Rh"], "cartesian_positions_angstrom": [[-1.562, 3.418, -15.298], [-2.874, 5.778, -15.267], [-0.343, 1.034, -15.261], [-5.285, 4.616, -15.238], [-10.323, 2.208, -15.229], [-6.596, 1.023, -15.224], [-7.835, 3.389, -15.198], [-4.076, 2.229, -15.224], [-11.527, 4.547, -15.215], [-9.083, 5.764, -15.161], [-1.009, 5.139, -13.478], [-2.193, 1.699, -13.406], [-5.924, 2.821, -13.387], [-3.462, 3.966, -13.336], [-7.147, 5.176, -13.331], [-12.27, 2.762, -13.273], [-10.933, 0.422, -13.234], [-4.661, 0.481, -13.202], [-9.737, 3.914, -13.188], [-8.438, 1.622, -13.158], [-2.706, 5.816, -11.836], [-11.813, 4.62, -11.752], [-8.967, 5.629, -11.672], [-6.467, 1.182, -11.684], [-10.508, 2.153, -11.654], [-5.293, 4.497, -11.599], [-0.575, 0.917, -11.31], [-7.54, 3.422, -11.268], [-1.89, 2.696, -9.79], [-0.229, 4.88, -9.443], [-8.473, 4.812, -9.405], [-4.046, 4.359, -9.383], [-6.187, 2.864, -9.154], [-10.538, 3.21, -9.123], [-4.046, 5.808, -7.326], [-8.309, 5.938, -7.232], [-0.077, 5.983, -7.218], [-2.104, 1.44, -7.364], [-10.417, 1.364, -7.282], [-6.179, 1.227, -7.198], [-8.311, 4.554, -5.194], [-4.156, 4.554, -5.194], [0.0, 4.554, -5.194], [-10.389, 2.951, -5.194], [-6.233, 2.951, -5.194], [-2.078, 2.951, -5.194], [-8.311, 0.0, -3.117], [-10.389, 1.348, -3.117], [-4.156, 0.0, -3.117], [-6.233, 1.348, -3.117], [0.0, 0.0, -3.117], [-2.078, 1.348, -3.117], [-8.311, 4.554, -1.039], [-4.156, 4.554, -1.039], [0.0, 4.554, -1.039], [-10.389, 2.951, -1.039], [-6.233, 2.951, -1.039], [-2.078, 2.951, -1.039], [-8.311, 0.0, 1.039], [-10.389, 1.348, 1.039], [-4.156, 0.0, 1.039], [-6.233, 1.348, 1.039], [0.0, 0.0, 1.039], [-2.078, 1.348, 1.039], [-8.311, 4.554, 3.117], [-4.156, 4.554, 3.117], [0.0, 4.554, 3.117], [-10.389, 2.951, 3.117], [-6.233, 2.951, 3.117], [-2.078, 2.951, 3.117], [-8.311, 0.0, 5.194], [-10.389, 1.348, 5.194], [-4.156, 0.0, 5.194], [-6.233, 1.348, 5.194], [0.0, 0.0, 5.194], [-2.078, 1.348, 5.194], [-4.186, 4.51, 7.222], [-12.395, 4.557, 7.268], [-8.368, 4.552, 7.281], [-2.039, 3.02, 7.21], [-6.312, 2.955, 7.279], [-10.367, 2.823, 7.404], [-4.223, 5.976, 9.172], [-12.318, 6.036, 9.26], [-2.086, 1.319, 9.223], [-8.418, 5.885, 9.358], [-6.305, 1.341, 9.351], [-10.336, 1.502, 9.693], [-2.231, 3.132, 11.052], [-0.174, 4.718, 11.311], [-4.394, 4.814, 11.363], [-8.183, 4.388, 11.569], [-6.013, 2.629, 11.655], [-10.566, 3.985, 12.784], [-8.364, 2.322, 13.134], [-4.804, 0.778, 13.211], [-7.168, 6.022, 13.286], [-0.828, 5.535, 13.528], [-10.716, 1.025, 13.547], [-2.298, 2.097, 13.548], [-3.658, 4.545, 13.721], [-0.269, 1.559, 14.971], [-8.918, 0.3, 15.055], [-5.718, 4.935, 15.074], [-1.59, 3.861, 15.117], [-4.133, 2.672, 15.13], [-7.926, 3.761, 15.176], [-2.755, 0.373, 15.135], [-11.486, 5.067, 15.161], [-10.308, 2.727, 15.202], [-6.516, 1.609, 15.219], [-3.478, 4.468, 17.013], [-0.933, 5.683, 17.011], [-12.16, 3.304, 17.039], [-4.731, 0.898, 17.047], [-10.92, 0.942, 17.056], [-8.435, 2.114, 17.073], [-9.632, 4.523, 17.074], [-2.196, 2.125, 17.084], [-5.927, 3.316, 17.107], [-7.203, 5.674, 17.13], [-9.076, 0.348, 18.983], [-7.828, 3.884, 18.937], [-6.57, 1.526, 18.96], [-11.559, 5.077, 18.933], [-10.316, 2.714, 18.928], [-2.816, 0.34, 18.91], [-1.568, 3.917, 18.901], [-0.335, 1.541, 18.924], [-5.287, 5.071, 18.942], [-4.069, 2.69, 18.927], [-9.695, 4.483, 20.847], [-8.446, 2.123, 20.837], [-7.195, 5.654, 20.836], [-12.188, 3.294, 20.829], [-10.945, 0.938, 20.841], [-3.44, 4.484, 20.808], [-2.195, 2.132, 20.801], [-0.943, 5.663, 20.828], [-5.949, 3.287, 20.81], [-4.681, 0.943, 20.833], [-10.313, 2.71, 22.748], [-9.072, 0.366, 22.739], [-7.823, 3.911, 22.703], [-0.318, 1.532, 22.747], [-11.57, 5.066, 22.74], [-4.046, 2.718, 22.692], [-2.817, 0.343, 22.701], [-1.572, 3.881, 22.735], [-6.572, 1.534, 22.716], [-5.318, 5.058, 22.694]]}, "structure_relaxed_in_r2scan": {"lattice_angstrom": [[0.0, 5.901, 0.0], [-12.467, 0.0, 0.0], [-3.108, -2.475, 39.83]], "species": ["Rh", "Rh", "Rh", "Rh", "Rh", "Rh", "Rh", "Rh", "Rh", "Rh", "Rh", "Rh", "Rh", "Rh", "Rh", "Rh", "Rh", "Rh", "Rh", "Rh", "As", "Al", "Al", "As", "As", "Al", "Rh", "Rh", "In", "As", "As", "As", "In", "In", "Al", "Al", "Al", "As", "As", "As", "As", "As", "As", "In", "In", "In", "Al", "As", "Al", "As", "Al", "As", "As", "As", "As", "In", "In", "In", "Al", "As", "Al", "As", "Al", "As", "As", "As", "As", "In", "In", "In", "Al", "As", "Al", "As", "Al", "As", "As", "As", "As", "In", "In", "In", "Al", "Al", "As", "Al", "As", "As", "In", "As", "As", "As", "In", "In", "Rh", "Rh", "As", "Al", "As", "As", "Al", "Rh", "Rh", "Rh", "Rh", "Rh", "Al", "Rh", "Rh", "Rh", "Rh", "Rh", "Rh", "Rh", "Rh", "Rh", "Rh", "Rh", "Rh", "Rh", "Rh", "Rh", "Rh", "Rh", "Rh", "Rh", "Rh", "Rh", "Rh", "Rh", "Rh", "Rh", "Rh", "Rh", "Rh", "Rh", "Rh", "Rh", "Rh", "Rh", "Rh", "Rh", "Rh", "Rh", "Rh", "Rh", "Rh", "Rh", "Rh", "Rh", "Rh"], "cartesian_positions_angstrom": [[-1.578, 3.416, -15.284], [-2.855, 5.798, -15.266], [-0.345, 1.047, -15.272], [-5.31, 4.618, -15.267], [-10.322, 2.222, -15.259], [-6.583, 1.038, -15.221], [-7.818, 3.409, -15.221], [-4.066, 2.238, -15.233], [-11.538, 4.56, -15.216], [-9.087, 5.768, -15.172], [-1.011, 5.165, -13.472], [-2.187, 1.698, -13.385], [-5.902, 2.854, -13.412], [-3.465, 3.988, -13.382], [-7.148, 5.174, -13.326], [-12.252, 2.808, -13.301], [-10.938, 0.431, -13.274], [-4.674, 0.47, -13.228], [-9.728, 3.942, -13.228], [-8.453, 1.627, -13.228], [-2.702, 5.816, -11.844], [-11.818, 4.66, -11.759], [-8.954, 5.62, -11.683], [-6.466, 1.204, -11.747], [-10.502, 2.173, -11.684], [-5.291, 4.476, -11.608], [-0.557, 0.983, -11.35], [-7.542, 3.39, -11.253], [-1.874, 2.704, -9.769], [-0.161, 4.826, -9.418], [-8.502, 4.77, -9.389], [-4.056, 4.357, -9.37], [-6.232, 2.931, -9.084], [-10.542, 3.151, -9.115], [-4.057, 5.814, -7.328], [-8.312, 5.919, -7.236], [-0.065, 5.97, -7.229], [-2.1, 1.43, -7.354], [-10.406, 1.341, -7.259], [-6.194, 1.222, -7.19], [-8.311, 4.554, -5.194], [-4.156, 4.554, -5.194], [0.0, 4.554, -5.194], [-10.389, 2.951, -5.194], [-6.233, 2.951, -5.194], [-2.078, 2.951, -5.194], [-8.311, 0.0, -3.117], [-10.389, 1.348, -3.117], [-4.156, 0.0, -3.117], [-6.233, 1.348, -3.117], [0.0, 0.0, -3.117], [-2.078, 1.348, -3.117], [-8.311, 4.554, -1.039], [-4.156, 4.554, -1.039], [0.0, 4.554, -1.039], [-10.389, 2.951, -1.039], [-6.233, 2.951, -1.039], [-2.078, 2.951, -1.039], [-8.311, 0.0, 1.039], [-10.389, 1.348, 1.039], [-4.156, 0.0, 1.039], [-6.233, 1.348, 1.039], [0.0, 0.0, 1.039], [-2.078, 1.348, 1.039], [-8.311, 4.554, 3.117], [-4.156, 4.554, 3.117], [0.0, 4.554, 3.117], [-10.389, 2.951, 3.117], [-6.233, 2.951, 3.117], [-2.078, 2.951, 3.117], [-8.311, 0.0, 5.194], [-10.389, 1.348, 5.194], [-4.156, 0.0, 5.194], [-6.233, 1.348, 5.194], [0.0, 0.0, 5.194], [-2.078, 1.348, 5.194], [-4.181, 4.512, 7.22], [-12.392, 4.558, 7.272], [-8.369, 4.55, 7.279], [-2.037, 3.016, 7.217], [-6.303, 2.963, 7.272], [-10.367, 2.825, 7.403], [-4.218, 5.966, 9.186], [-12.307, 6.039, 9.273], [-2.076, 1.301, 9.213], [-8.422, 5.914, 9.35], [-6.301, 1.343, 9.33], [-10.336, 1.531, 9.697], [-2.186, 3.094, 11.051], [-0.16, 4.707, 11.323], [-4.324, 4.744, 11.33], [-8.154, 4.417, 11.558], [-6.036, 2.654, 11.63], [-10.543, 3.964, 12.783], [-8.334, 2.302, 13.147], [-4.831, 0.811, 13.214], [-7.154, 5.991, 13.336], [-0.848, 5.527, 13.534], [-10.758, 0.994, 13.563], [-2.292, 2.119, 13.567], [-3.673, 4.56, 13.712], [-0.297, 1.544, 15.0], [-8.942, 0.326, 15.072], [-5.671, 4.965, 15.114], [-1.605, 3.878, 15.141], [-4.14, 2.686, 15.151], [-7.908, 3.782, 15.194], [-2.784, 0.37, 15.143], [-11.503, 5.041, 15.153], [-10.279, 2.722, 15.197], [-6.524, 1.615, 15.223], [-3.482, 4.483, 17.016], [-0.952, 5.669, 17.012], [-12.145, 3.289, 17.038], [-4.734, 0.912, 17.062], [-10.904, 0.94, 17.03], [-8.421, 2.128, 17.084], [-9.655, 4.51, 17.071], [-2.197, 2.123, 17.076], [-5.938, 3.299, 17.108], [-7.219, 5.659, 17.116], [-9.072, 0.348, 18.968], [-7.82, 3.89, 18.944], [-6.579, 1.519, 18.966], [-11.568, 5.08, 18.914], [-10.32, 2.708, 18.936], [-2.815, 0.344, 18.903], [-1.564, 3.906, 18.901], [-0.339, 1.532, 18.917], [-5.297, 5.073, 18.936], [-4.054, 2.695, 18.934], [-9.699, 4.48, 20.838], [-8.448, 2.12, 20.831], [-7.199, 5.654, 20.838], [-12.189, 3.296, 20.822], [-10.943, 0.937, 20.838], [-3.442, 4.484, 20.815], [-2.198, 2.128, 20.809], [-0.941, 5.664, 20.813], [-5.939, 3.292, 20.803], [-4.68, 0.939, 20.831], [-10.315, 2.715, 22.735], [-9.077, 0.353, 22.733], [-7.812, 3.902, 22.702], [-0.314, 1.536, 22.748], [-11.574, 5.061, 22.744], [-4.05, 2.704, 22.707], [-2.81, 0.335, 22.705], [-1.575, 3.876, 22.723], [-6.57, 1.535, 22.723], [-5.317, 5.065, 22.688]]}}, {"contact_face": "(111)", "contact_strains_percent": [6.6, 0.4], "area_angstrom2": 73.6, "formula": "Al22As40In18Rh75", "electron_barrier_eV": 0.66, "hole_barrier_eV": 0.7, "interface_energy_J_per_m2": -0.03, "k_mesh": [4, 4, 1], "largest_force_eV_per_angstrom": 0.073, "relaxation_settled": true, "thickest_mixed_layer_angstrom": 2.4, "contact_atoms": 75, "contact_atoms_over_3.6_angstrom_from_the_semiconductors": 39, "structure_from_the_learned_potential": {"lattice_angstrom": [[4.156, 5.901, 0.0], [-8.311, 5.901, 0.0], [2.078, -5.839, 40.887]], "species": ["Rh", "Rh", "Rh", "Rh", "Rh", "Rh", "Rh", "Rh", "Rh", "Rh", "Rh", "Rh", "Rh", "Rh", "Al", "Rh", "Rh", "Rh", "Rh", "Al", "Rh", "Rh", "As", "As", "As", "Al", "Rh", "Rh", "As", "As", "As", "As", "In", "In", "In", "Al", "Al", "Al", "As", "As", "As", "As", "As", "As", "In", "In", "In", "Al", "As", "Al", "As", "Al", "As", "As", "As", "As", "In", "In", "In", "Al", "As", "Al", "As", "Al", "As", "As", "As", "As", "In", "In", "In", "Al", "As", "Al", "As", "Al", "As", "As", "As", "As", "In", "In", "In", "Al", "Al", "As", "Al", "As", "As", "As", "As", "In", "As", "In", "In", "Rh", "Rh", "As", "As", "Rh", "Rh", "Rh", "Rh", "Rh", "Rh", "Al", "Al", "Al", "Rh", "Al", "As", "Rh", "Rh", "Rh", "Rh", "Rh", "Rh", "Rh", "Rh", "Rh", "Rh", "Rh", "Rh", "Rh", "Rh", "Rh", "Rh", "Rh", "Rh", "Rh", "Rh", "Rh", "Rh", "Rh", "Rh", "Rh", "Rh", "Rh", "Rh", "Rh", "Rh", "Rh", "Rh", "Rh", "Rh", "Rh", "Rh", "Rh", "Rh", "Rh", "Rh", "Rh", "Rh", "Rh", "Rh"], "cartesian_positions_angstrom": [[0.565, 4.161, -15.792], [-2.039, 5.179, -15.723], [-7.339, 7.407, -15.724], [-2.79, 10.561, -15.72], [-2.437, 7.888, -15.703], [-4.943, 8.908, -15.718], [-4.674, 6.29, -15.684], [0.208, 6.835, -15.706], [-1.69, 2.485, -15.657], [-4.29, 3.569, -15.64], [2.88, 5.67, -15.632], [-6.322, 6.183, -13.608], [-1.459, 6.656, -13.592], [-0.842, 3.848, -13.589], [1.162, 5.655, -13.644], [1.817, 3.225, -13.62], [-3.779, 5.056, -13.509], [-0.649, 1.235, -13.514], [-1.752, 9.385, -13.471], [-4.219, 10.4, -13.479], [0.923, 8.196, -13.367], [-4.1, 7.793, -13.238], [-2.054, 4.886, -11.924], [-2.198, 7.924, -11.704], [-6.182, 7.74, -11.746], [-5.389, 5.003, -11.559], [0.061, 6.156, -11.459], [-7.888, 5.97, -11.381], [2.309, 7.049, -11.402], [0.089, 4.726, -9.426], [-4.064, 10.558, -9.378], [-4.225, 4.542, -9.365], [-1.989, 3.051, -9.429], [-6.185, 9.006, -9.314], [-2.122, 8.826, -9.084], [-4.23, 5.869, -7.285], [0.067, 5.897, -7.271], [-4.163, 11.831, -7.266], [2.095, 7.312, -7.326], [-6.242, 7.285, -7.313], [-2.093, 7.108, -7.189], [-4.156, 4.554, -5.194], [-4.156, 10.455, -5.194], [0.0, 4.554, -5.194], [-2.078, 8.852, -5.194], [2.078, 2.951, -5.194], [-2.078, 2.951, -5.194], [-4.156, 5.901, -3.117], [-2.078, 7.249, -3.117], [4.156, 5.901, -3.117], [-6.233, 7.249, -3.117], [0.0, 5.901, -3.117], [2.078, 7.249, -3.117], [-4.156, 4.554, -1.039], [-4.156, 10.455, -1.039], [0.0, 4.554, -1.039], [-2.078, 8.852, -1.039], [2.078, 2.951, -1.039], [-2.078, 2.951, -1.039], [-4.156, 5.901, 1.039], [-2.078, 7.249, 1.039], [4.156, 5.901, 1.039], [-6.233, 7.249, 1.039], [0.0, 5.901, 1.039], [2.078, 7.249, 1.039], [-4.156, 4.554, 3.117], [-4.156, 10.455, 3.117], [0.0, 4.554, 3.117], [-2.078, 8.852, 3.117], [-6.233, 8.852, 3.117], [-2.078, 2.951, 3.117], [-4.156, 5.901, 5.194], [-2.078, 7.249, 5.194], [4.156, 5.901, 5.194], [-6.233, 7.249, 5.194], [0.0, 5.901, 5.194], [2.078, 7.249, 5.194], [-4.166, 10.377, 7.178], [-4.157, 4.496, 7.176], [-0.001, 4.61, 7.349], [-6.294, 8.863, 7.278], [-2.069, 8.801, 7.328], [-2.038, 2.945, 7.314], [-4.19, 11.808, 9.136], [-4.214, 5.891, 9.162], [-6.296, 7.249, 9.358], [0.041, 5.895, 9.502], [-2.098, 7.171, 9.431], [2.116, 7.284, 9.514], [-4.294, 4.32, 11.03], [-4.338, 10.219, 11.045], [-1.835, 3.114, 11.717], [0.478, 4.63, 11.762], [-6.912, 7.8, 11.908], [-2.212, 8.276, 11.839], [2.667, 6.052, 12.136], [-6.517, 4.981, 12.284], [-4.323, 6.308, 12.401], [0.316, 7.251, 12.687], [-4.781, 9.461, 13.285], [-0.36, 5.562, 14.158], [-7.773, 6.662, 14.204], [-2.792, 7.136, 14.227], [-2.095, 1.957, 14.251], [-0.537, 8.665, 14.454], [2.294, 5.306, 14.507], [-2.812, 9.873, 14.57], [-2.649, 4.5, 14.592], [-5.003, 5.502, 14.536], [0.013, 3.184, 14.618], [-5.622, 7.829, 14.778], [-4.796, 9.681, 16.32], [-1.727, 5.948, 16.54], [0.828, 4.848, 16.535], [1.154, 2.158, 16.61], [0.478, 7.505, 16.577], [3.096, 6.506, 16.558], [-2.133, 8.567, 16.608], [-1.507, 3.251, 16.619], [-6.741, 5.421, 16.621], [-4.295, 6.959, 16.647], [-4.082, 4.269, 16.678], [-6.004, 6.828, 18.762], [1.879, 3.597, 18.676], [-0.786, 4.684, 18.728], [-3.358, 5.72, 18.768], [-4.228, 11.111, 18.68], [1.508, 6.27, 18.716], [-1.109, 7.342, 18.77], [-3.81, 8.449, 18.71], [-0.438, 2.016, 18.774], [-3.071, 3.039, 18.775], [-1.613, 10.045, 18.752], [-5.409, 8.257, 20.891], [2.528, 5.037, 20.896], [-0.112, 6.131, 20.913], [-2.777, 7.223, 20.886], [-7.688, 6.668, 20.846], [-2.016, 1.806, 20.9], [-0.524, 8.806, 20.89], [-3.178, 9.903, 20.879], [0.291, 3.451, 20.86], [-2.374, 4.512, 20.883], [-5.028, 5.574, 20.893], [-4.785, 9.712, 23.044], [3.198, 6.498, 23.049], [0.552, 7.571, 23.037], [-2.166, 8.652, 23.043], [1.255, 2.24, 23.028], [-1.339, 3.303, 23.01], [-3.956, 4.35, 23.054], [-6.663, 5.475, 23.03], [0.944, 4.894, 23.048], [-1.738, 5.993, 23.049], [-4.379, 7.028, 23.06]]}, "structure_relaxed_in_r2scan": {"lattice_angstrom": [[4.156, 5.901, 0.0], [-8.311, 5.901, 0.0], [2.101, -5.84, 40.923]], "species": ["Rh", "Rh", "Rh", "Rh", "Rh", "Rh", "Rh", "Rh", "Rh", "Rh", "Rh", "Rh", "Rh", "Rh", "Al", "Rh", "Rh", "Rh", "Rh", "Al", "Rh", "Rh", "As", "As", "As", "Al", "Rh", "Rh", "As", "As", "As", "As", "In", "In", "In", "Al", "Al", "Al", "As", "As", "As", "As", "As", "As", "In", "In", "In", "Al", "As", "Al", "As", "Al", "As", "As", "As", "As", "In", "In", "In", "Al", "As", "Al", "As", "Al", "As", "As", "As", "As", "In", "In", "In", "Al", "As", "Al", "As", "Al", "As", "As", "As", "As", "In", "In", "In", "Al", "Al", "As", "Al", "As", "As", "As", "As", "In", "As", "In", "In", "Rh", "Rh", "As", "As", "Rh", "Rh", "Rh", "Rh", "Rh", "Rh", "Al", "Al", "Al", "Rh", "Al", "As", "Rh", "Rh", "Rh", "Rh", "Rh", "Rh", "Rh", "Rh", "Rh", "Rh", "Rh", "Rh", "Rh", "Rh", "Rh", "Rh", "Rh", "Rh", "Rh", "Rh", "Rh", "Rh", "Rh", "Rh", "Rh", "Rh", "Rh", "Rh", "Rh", "Rh", "Rh", "Rh", "Rh", "Rh", "Rh", "Rh", "Rh", "Rh", "Rh", "Rh", "Rh", "Rh", "Rh", "Rh"], "cartesian_positions_angstrom": [[0.52, 4.152, -15.775], [-2.053, 5.191, -15.724], [-7.37, 7.39, -15.722], [-2.802, 10.552, -15.715], [-2.437, 7.871, -15.712], [-4.956, 8.894, -15.705], [-4.663, 6.256, -15.682], [0.213, 6.814, -15.704], [-1.7, 2.474, -15.673], [-4.284, 3.552, -15.644], [2.859, 5.662, -15.622], [-6.308, 6.176, -13.632], [-1.458, 6.666, -13.581], [-0.916, 3.887, -13.596], [1.159, 5.612, -13.616], [1.783, 3.184, -13.641], [-3.753, 5.039, -13.503], [-0.624, 1.268, -13.54], [-1.758, 9.378, -13.491], [-4.229, 10.415, -13.491], [0.94, 8.148, -13.39], [-4.098, 7.798, -13.218], [-2.054, 4.92, -11.874], [-2.208, 7.95, -11.68], [-6.147, 7.765, -11.736], [-5.395, 5.014, -11.571], [0.063, 6.193, -11.425], [-7.86, 6.007, -11.391], [2.303, 7.099, -11.411], [0.092, 4.73, -9.416], [-4.043, 10.565, -9.386], [-4.225, 4.532, -9.37], [-1.979, 3.044, -9.402], [-6.168, 9.024, -9.318], [-2.122, 8.827, -9.064], [-4.238, 5.867, -7.288], [0.068, 5.896, -7.268], [-4.15, 11.826, -7.272], [2.1, 7.305, -7.308], [-6.241, 7.3, -7.314], [-2.094, 7.104, -7.18], [-4.156, 4.554, -5.194], [-4.156, 10.455, -5.194], [0.0, 4.554, -5.194], [-2.078, 8.852, -5.194], [2.078, 2.951, -5.194], [-2.078, 2.951, -5.194], [-4.156, 5.901, -3.117], [-2.078, 7.249, -3.117], [4.156, 5.901, -3.117], [-6.233, 7.249, -3.117], [0.0, 5.901, -3.117], [2.078, 7.249, -3.117], [-4.156, 4.554, -1.039], [-4.156, 10.455, -1.039], [0.0, 4.554, -1.039], [-2.078, 8.852, -1.039], [2.078, 2.951, -1.039], [-2.078, 2.951, -1.039], [-4.156, 5.901, 1.039], [-2.078, 7.249, 1.039], [4.156, 5.901, 1.039], [-6.233, 7.249, 1.039], [0.0, 5.901, 1.039], [2.078, 7.249, 1.039], [-4.156, 4.554, 3.117], [-4.156, 10.455, 3.117], [0.0, 4.554, 3.117], [-2.078, 8.852, 3.117], [-6.233, 8.852, 3.117], [-2.078, 2.951, 3.117], [-4.156, 5.901, 5.194], [-2.078, 7.249, 5.194], [4.156, 5.901, 5.194], [-6.233, 7.249, 5.194], [0.0, 5.901, 5.194], [2.078, 7.249, 5.194], [-4.165, 10.357, 7.15], [-4.173, 4.512, 7.167], [-0.017, 4.617, 7.338], [-6.306, 8.867, 7.273], [-2.064, 8.8, 7.314], [-2.065, 2.972, 7.272], [-4.192, 11.837, 9.054], [-4.226, 5.876, 9.177], [-6.293, 7.26, 9.34], [-0.001, 5.894, 9.51], [-2.133, 7.196, 9.407], [2.082, 7.29, 9.374], [-4.197, 4.276, 11.024], [-4.321, 10.657, 11.211], [-1.768, 2.772, 11.702], [0.225, 4.566, 11.726], [-6.685, 7.875, 11.942], [-2.35, 8.33, 11.785], [2.24, 5.848, 12.415], [-6.423, 4.98, 12.367], [-4.223, 6.186, 12.455], [0.14, 7.36, 12.711], [-4.688, 9.415, 13.258], [-0.27, 5.586, 14.19], [-7.785, 6.668, 14.216], [-2.78, 7.18, 14.229], [-2.104, 1.955, 14.323], [-0.529, 8.648, 14.577], [2.362, 5.196, 14.689], [-2.776, 9.867, 14.63], [-2.607, 4.497, 14.625], [-4.965, 5.48, 14.625], [-0.026, 3.179, 14.675], [-5.575, 7.816, 14.808], [-4.744, 9.653, 16.421], [-1.729, 5.922, 16.564], [0.824, 4.824, 16.621], [1.19, 2.158, 16.626], [0.504, 7.473, 16.64], [3.136, 6.49, 16.602], [-2.137, 8.564, 16.663], [-1.49, 3.224, 16.676], [-6.729, 5.409, 16.663], [-4.317, 6.95, 16.719], [-4.041, 4.255, 16.735], [-6.009, 6.812, 18.823], [1.881, 3.579, 18.743], [-0.804, 4.666, 18.785], [-3.353, 5.704, 18.823], [-4.209, 11.093, 18.742], [1.517, 6.26, 18.79], [-1.103, 7.323, 18.815], [-3.785, 8.414, 18.797], [-0.41, 2.002, 18.823], [-3.069, 3.016, 18.837], [-1.582, 10.034, 18.81], [-5.411, 8.252, 20.947], [2.548, 5.026, 20.938], [-0.102, 6.118, 20.965], [-2.775, 7.205, 20.942], [-7.674, 6.652, 20.898], [-1.994, 1.806, 20.942], [-0.514, 8.788, 20.939], [-3.163, 9.888, 20.926], [0.297, 3.44, 20.918], [-2.37, 4.5, 20.944], [-5.009, 5.562, 20.942], [-4.759, 9.699, 23.081], [3.193, 6.495, 23.082], [0.561, 7.552, 23.09], [-2.134, 8.643, 23.072], [1.27, 2.221, 23.07], [-1.333, 3.294, 23.061], [-3.974, 4.33, 23.109], [-6.653, 5.458, 23.06], [0.955, 4.876, 23.083], [-1.727, 5.97, 23.082], [-4.364, 7.011, 23.095]]}}], "notes_on_the_results": {"notes": ["in all of its cells the two crystals have mixed, so the interface isn't abrupt: the barrier there is that of the mixed layer found, and not of the contact's own crystal and face, and the interface energy includes the heat of that reaction, as far as this thin cell and short search let it go"]}, "run_times": ["structure search with the learned potential PET-MAD, 8 runs (147 to 203 atoms): 538 to 851 s each on 16 vCPUs (AMD EPYC, Intel Xeon).", "r²SCAN relaxation in our DFT code, 2 runs (194 to 196 atoms): 507 to 599 s each on 60 vCPUs (AMD EPYC, Intel Xeon).", "r²SCAN single point in our DFT code (194 atoms): 305 s on 60 vCPUs (AMD EPYC).", "r²SCAN single point in our DFT code, 2 runs (155 to 196 atoms): 135 to 226 s each on 60 vCPUs (AMD EPYC, Intel Xeon).", "r²SCAN relaxation in our DFT code, 2 runs (151 to 155 atoms): 256 to 390 s each on 16 vCPUs (Intel Xeon).", "r²SCAN single point in our DFT code (151 atoms): 228 s on 16 vCPUs (Intel Xeon)."]}